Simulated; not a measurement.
{"material": "amorphous Al₀.₆Si₀.₄O₁.₇ on monolayer WS₂", "family": "amorphous insulators on monolayer channels", "design": {"channel": "WS2", "host": "Al", "guest": "Si", "share": 0.4, "nitrogen": 0}, "what": "one periodic stack of amorphous Al₀.₆Si₀.₄O₁.₇ and monolayer WS₂, with two interfaces", "formula": "Al30W12H8O89S24Si20", "method": "A stack is periodic, with one perfect trigonal prismatic sheet of 12 formula units between the two faces of a film of the insulator. The film was melted and quenched alone by the learned potential PET-MAD, with every mass set to 25 u, and four hydrogens on each face, which extra anions balance (two H₂O in an oxide). Restraints kept it within 21 Å, the anions apart, and each hydrogen on an anion near its face. That potential, with D3's dispersion, laid the sheet on the film and set the stack's height. Then r²SCAN+rVV10 relaxed its atoms for up to about eight steps at Γ, and r²SCAN at one other k-point lined up the sheet and the film's middle by the potentials at their atoms. The insulator's edges are medians over 6 cells of the glass alone, which PET-MAD quenched and r²SCAN relaxed. They are from PBE0 with 1/ε∞ of exact exchange, in one snapshot of PET-MAD's zero-point and 300 K vibrations. The sheet is cut from the 2H crystal, as r²SCAN+rVV10 relaxes that. Its edges are the free sheet's in HSE06, each moved as spin–orbit coupling moves r²SCAN's. The code is our DFT code, but for the crystal, the spin–orbit shifts and the glass's ε∞, which are VASP's.", "check_against_measurements": {"summary": "This method failed its check, against 20 barriers for holes by photoemission on MoS₂ and WS₂ of one or more layers. A change of insulator was 1.31 eV off (root mean square), where 0.5 was allowed and predicting no change gives 1.28. The values were 1.0 eV off, and the worst, one each of TiO₂ and ZnO, 2.5 eV. Three changes of channel on silica were 0.95 eV off, against 0.57. Six conduction edges by internal photoemission were from 0.4 eV too low to 1.4 eV too high. These figures are from before hydrogen was tethered to the anions in the melt. The channel's gap, which the barrier for electrons subtracts, is unchecked, as are the density, the permittivity and the bonds.", "properties": {}}, "caveats": ["The barriers rest on the dipoles of the film's faces, which the potential and the assumed amount of hydrogen set, and the standard errors leave that out. The potential feels no long-range field, and nothing keeps a film unpolarised. So a stack's barriers are for the film's middle, between faces whose own can differ by 2 eV. An insulator that is grown on a sheet may meet it quite differently, and its screening of the sheet's gap isn't included.", "A stack has a gap if r²SCAN gives it over 0.3 eV at its one k-point. The others are averaged in, and the mean is unsound if they are the majority.", "By our own rule, a cell is partly crystallised if its cations' strongest Bragg peak is over half a perfect crystal's. Glassy ones have 0.15 to 0.4 of it, and some lie between.", "The hybrid's gaps of these glasses can miss those of real films by about 2 eV either way. Silica's is 9.9 eV against a measured 8.9 (Afanas'ev and Stesmans, 2000).", "The quick quench leaves defects in some films, such as molecules of water, or silicon with under four anions."], "against_photoemission": "This very pair wasn't compared. In the check's Al₂O₃ on monolayer WS₂, the barrier for holes is 0.32 eV above one group's measured value. This design may miss by another amount.", "this_stack": {"electron_barrier_ev": 1.034, "hole_barrier_ev": 5.017, "r2scan_gap_at_one_k_point_ev": 2.473}, "mean_of_all_stacks": {"electron_barrier_ev": 2.012, "hole_barrier_ev": 4.038, "percent_with_a_gap": 100.0}, "partly_crystallised": false, "strongest_bragg_peak_of_the_cations": 0.237, "closest_pair_across_without_hydrogen": {"atoms": "S–O", "angstrom": 2.89}, "hydrogens_on_no_anion": 0, "quench_ps": 13.8, "structure_from_learned_potential": {"lattice_angstrom": [[10.97, 0.0, 0.0], [-5.485, 9.5, 0.0], [0.0, 0.0, 25.611]], "sites_fractional": [["W", 0.1523, 0.6442, 0.0634], ["S", 0.8185, 0.3114, 0.0025], ["S", 0.8199, 0.3116, 0.1237], ["W", 0.319, 0.9779, 0.0633], ["S", 0.9853, 0.6432, 0.0029], ["S", 0.9859, 0.6449, 0.1245], ["W", 0.1529, 0.1445, 0.0631], ["S", 0.82, 0.8115, 0.0022], ["S", 0.8194, 0.8114, 0.1241], ["W", 0.3194, 0.4778, 0.063], ["S", 0.9856, 0.1444, 0.002], ["S", 0.9861, 0.1456, 0.1239], ["W", 0.4853, 0.8103, 0.0636], ["S", 0.1529, 0.4788, 0.002], ["S", 0.1524, 0.4775, 0.1237], ["W", 0.4847, 0.3102, 0.0636], ["S", 0.1524, 0.9772, 0.0021], ["S", 0.1523, 0.9781, 0.1242], ["W", 0.6528, 0.6445, 0.0629], ["S", 0.3193, 0.3114, 0.002], ["S", 0.3186, 0.3121, 0.1244], ["W", 0.8193, 0.978, 0.0633], ["S", 0.4858, 0.6449, 0.002], ["S", 0.4877, 0.6446, 0.1234], ["W", 0.6517, 0.1439, 0.0634], ["S", 0.3189, 0.8107, 0.0024], ["S", 0.3191, 0.8107, 0.1244], ["W", 0.8185, 0.4779, 0.0637], ["S", 0.4861, 0.1442, 0.0023], ["S", 0.4859, 0.1442, 0.1245], ["W", 0.9864, 0.8112, 0.0632], ["S", 0.6513, 0.4766, 0.0031], ["S", 0.6518, 0.4783, 0.1244], ["W", 0.9863, 0.3114, 0.0627], ["S", 0.6506, 0.976, 0.0033], ["S", 0.6526, 0.9778, 0.1245], ["Al", 0.7316, 0.4148, 0.3817], ["Si", 0.1376, 0.964, 0.6812], ["O", 0.7294, 0.7993, 0.4638], ["O", 0.2325, 0.8982, 0.8351], ["O", 0.5965, 0.9545, 0.5928], ["O", 0.6305, 0.4584, 0.3353], ["Al", 0.7141, 0.8581, 0.6704], ["O", 0.3252, 0.806, 0.6112], ["O", 0.1915, 0.6794, 0.4229], ["O", 0.2956, 0.1631, 0.8131], ["Al", 0.2078, 0.3302, 0.6004], ["O", 0.5483, 0.2947, 0.6284], ["O", 0.8056, 0.5565, 0.6289], ["O", 0.9902, 0.7961, 0.4526], ["Si", 0.6513, 0.172, 0.7604], ["O", 0.5135, 0.9538, 0.8481], ["Si", 0.3672, 0.1028, 0.3968], ["Si", 0.758, 0.6527, 0.5913], ["Al", 0.708, 0.6307, 0.7412], ["O", 0.0182, 0.7008, 0.7927], ["O", 0.8907, 0.7524, 0.5566], ["O", 0.782, 0.2407, 0.6148], ["Al", 0.2625, 0.191, 0.5034], ["Si", 0.4095, 0.7095, 0.7292], ["Si", 0.3942, 0.5126, 0.8093], ["O", 0.0925, 0.0352, 0.5177], ["O", 0.1319, 0.4391, 0.6061], ["Al", 0.8949, 0.2673, 0.3554], ["O", 0.2346, 0.9513, 0.3939], ["Al", 0.993, 0.642, 0.6412], ["O", 0.1731, 0.2411, 0.365], ["O", 0.2241, 0.6126, 0.5189], ["O", 0.8473, 0.1142, 0.5229], ["O", 0.3192, 0.5429, 0.3283], ["O", 0.613, 0.8897, 0.3965], ["O", 0.7426, 0.1707, 0.239], ["Al", 0.0613, 0.4812, 0.5515], ["O", 0.5916, 0.671, 0.2848], ["O", 0.0548, 0.6263, 0.5797], ["Al", 0.0292, 0.8522, 0.5178], ["O", 0.0206, 0.354, 0.8835], ["O", 0.2644, 0.0721, 0.6381], ["O", 0.7713, 0.3148, 0.3289], ["Si", 0.0052, 0.1456, 0.6679], ["Al", 0.6928, 0.4328, 0.6805], ["O", 0.3501, 0.8007, 0.7543], ["O", 0.9679, 0.02, 0.4117], ["O", 0.4828, 0.5113, 0.8579], ["O", 0.0472, 0.9771, 0.3205], ["O", 0.6364, 0.3586, 0.4376], ["Si", 0.6828, 0.0406, 0.8472], ["O", 0.3485, 0.5882, 0.2175], ["O", 0.9102, 0.7474, 0.2605], ["O", 0.5627, 0.2555, 0.2648], ["Si", 0.279, 0.6145, 0.4586], ["Al", 0.821, 0.2347, 0.479], ["O", 0.0085, 0.764, 0.8949], ["O", 0.9572, 0.386, 0.5021], ["Al", 0.6166, 0.0435, 0.3886], ["O", 0.9941, 0.9511, 0.807], ["Si", 0.0285, 0.0951, 0.3556], ["O", 0.7334, 0.6691, 0.8083], ["O", 0.445, 0.7232, 0.4659], ["O", 0.7545, 0.5179, 0.8926], ["O", 0.7095, 0.2936, 0.7125], ["O", 0.4825, 0.1139, 0.7727], ["O", 0.0023, 0.4452, 0.7865], ["Si", 0.9771, 0.8065, 0.3179], ["O", 0.3908, 0.4008, 0.6117], ["Al", 0.3904, 0.9328, 0.8019], ["Si", 0.4763, 0.9044, 0.6357], ["Si", 0.5859, 0.7581, 0.432], ["Si", 0.0938, 0.4731, 0.8391], ["Si", 0.4941, 0.3237, 0.3028], ["O", 0.6539, 0.1783, 0.5123], ["O", 0.6784, 0.0635, 0.7271], ["Al", 0.1618, 0.995, 0.7973], ["Al", 0.4001, 0.5381, 0.273], ["O", 0.584, 0.0567, 0.323], ["O", 0.8962, 0.5293, 0.4001], ["Si", 0.4295, 0.2571, 0.7784], ["Al", 0.8188, 0.8601, 0.7976], ["O", 0.817, 0.5587, 0.7263], ["O", 0.9716, 0.269, 0.6927], ["O", 0.6303, 0.5181, 0.5598], ["Al", 0.7845, 0.1813, 0.6771], ["O", 0.2418, 0.467, 0.436], ["O", 0.4779, 0.0408, 0.6628], ["O", 0.8289, 0.0372, 0.6585], ["O", 0.0502, 0.816, 0.6528], ["Al", 0.2246, 0.7509, 0.5564], ["O", 0.0456, 0.1585, 0.6048], ["Al", 0.0104, 0.1334, 0.5377], ["Al", 0.0529, 0.5876, 0.3705], ["O", 0.7048, 0.7411, 0.6232], ["O", 0.8341, 0.7522, 0.359], ["Al", 0.6404, 0.5126, 0.8452], ["Al", 0.1228, 0.4448, 0.678], ["O", 0.3075, 0.5589, 0.6987], ["Al", 0.5378, 0.2214, 0.477], ["O", 0.242, 0.4858, 0.8226], ["Si", 0.659, 0.1925, 0.2865], ["O", 0.041, 0.5535, 0.6882], ["O", 0.4158, 0.3869, 0.2714], ["O", 0.1958, 0.8528, 0.5101], ["O", 0.7613, 0.1083, 0.9032], ["O", 0.2104, 0.9625, 0.7345], ["O", 0.14, 0.627, 0.865], ["Al", 0.159, 0.8194, 0.4389], ["O", 0.4356, 0.2549, 0.5355], ["Al", 0.7147, 0.117, 0.5666], ["O", 0.7868, 0.1876, 0.4129], ["O", 0.0647, 0.7308, 0.3344], ["Al", 0.3816, 0.4114, 0.6954], ["O", 0.4153, 0.2437, 0.7108], ["O", 0.7397, 0.944, 0.8248], ["O", 0.5572, 0.6254, 0.3966], ["Si", 0.5049, 0.3737, 0.5816], ["Al", 0.968, 0.5603, 0.7521], ["Al", 0.6524, 0.6302, 0.3436], ["O", 0.7605, 0.8082, 0.7282], ["O", 0.7294, 0.1911, 0.8154], ["O", 0.4828, 0.6586, 0.7727], ["O", 0.5783, 0.5087, 0.6956], ["Al", 0.2116, 0.415, 0.3702], ["O", 0.9188, 0.1361, 0.3291], ["O", 0.3754, 0.3916, 0.7657], ["Si", 0.4219, 0.1505, 0.6617], ["O", 0.0445, 0.0375, 0.6944], ["O", 0.1969, 0.3092, 0.6735], ["O", 0.5849, 0.3714, 0.7994], ["O", 0.0531, 0.4272, 0.3586], ["Si", 0.0941, 0.7408, 0.8484], ["O", 0.5204, 0.8129, 0.6791], ["O", 0.411, 0.203, 0.347], ["O", 0.3508, 0.18, 0.4494], ["Al", 0.8719, 0.8416, 0.4232], ["O", 0.4958, 0.0821, 0.4227], ["O", 0.1907, 0.2896, 0.53], ["H", 0.6075, 0.7658, 0.2831], ["H", 0.7652, 0.2305, 0.2086], ["H", 0.8861, 0.8045, 0.2392], ["H", 0.2744, 0.6093, 0.2222], ["H", 0.9227, 0.2806, 0.8814], ["H", 0.7398, 0.4349, 0.9105], ["H", 0.813, 0.0656, 0.9166], ["H", 0.9156, 0.6801, 0.8998]]}, "structure_after_r2scan": {"lattice_angstrom": [[10.97, 0.0, 0.0], [-5.485, 9.5, 0.0], [0.0, 0.0, 25.611]], "sites_fractional": [["W", 0.1806, 0.6043, 0.0675], ["S", 0.8481, 0.2728, 0.0072], ["S", 0.8487, 0.2724, 0.1285], ["W", 0.3474, 0.9385, 0.0673], ["S", 0.0138, 0.6046, 0.0063], ["S", 0.0153, 0.6057, 0.1292], ["W", 0.1806, 0.1047, 0.0677], ["S", 0.8473, 0.7713, 0.0067], ["S", 0.848, 0.7719, 0.1291], ["W", 0.3479, 0.4382, 0.0679], ["S", 0.014, 0.1046, 0.0062], ["S", 0.0146, 0.105, 0.1292], ["W", 0.5136, 0.7701, 0.0679], ["S", 0.1816, 0.438, 0.0062], ["S", 0.1804, 0.4375, 0.1287], ["W", 0.5133, 0.2703, 0.0684], ["S", 0.1806, 0.9382, 0.0061], ["S", 0.1811, 0.9383, 0.1289], ["W", 0.6806, 0.6048, 0.068], ["S", 0.3478, 0.2714, 0.0067], ["S", 0.3466, 0.2709, 0.1294], ["W", 0.8481, 0.9383, 0.068], ["S", 0.5142, 0.6042, 0.0063], ["S", 0.5149, 0.6044, 0.1292], ["W", 0.6803, 0.1047, 0.0681], ["S", 0.3474, 0.771, 0.0062], ["S", 0.3471, 0.7724, 0.1281], ["W", 0.8482, 0.4392, 0.0683], ["S", 0.5148, 0.1054, 0.0064], ["S", 0.5133, 0.1036, 0.1294], ["W", 0.0146, 0.7716, 0.0676], ["S", 0.6798, 0.4365, 0.0079], ["S", 0.6805, 0.4381, 0.1296], ["W", 0.0151, 0.2715, 0.0675], ["S", 0.6807, 0.9372, 0.0074], ["S", 0.6804, 0.9373, 0.1293], ["Al", 0.7274, 0.4231, 0.3806], ["Si", 0.1322, 0.9757, 0.6802], ["O", 0.7241, 0.8066, 0.4626], ["O", 0.2223, 0.9063, 0.8328], ["O", 0.5904, 0.9674, 0.5912], ["O", 0.6273, 0.4677, 0.3344], ["Al", 0.7092, 0.8703, 0.6695], ["O", 0.3195, 0.8166, 0.6099], ["O", 0.1876, 0.6877, 0.4216], ["O", 0.2886, 0.1737, 0.8119], ["Al", 0.2007, 0.3407, 0.5988], ["O", 0.542, 0.306, 0.6274], ["O", 0.7996, 0.5674, 0.6275], ["O", 0.9853, 0.8055, 0.4515], ["Si", 0.6439, 0.1824, 0.7595], ["O", 0.4991, 0.9553, 0.8415], ["Si", 0.362, 0.1141, 0.3965], ["Si", 0.7526, 0.6642, 0.5901], ["Al", 0.7003, 0.6426, 0.7401], ["O", 0.0099, 0.71, 0.7907], ["O", 0.8853, 0.7638, 0.5552], ["O", 0.7764, 0.2536, 0.614], ["Al", 0.2568, 0.202, 0.5023], ["Si", 0.4018, 0.7199, 0.7265], ["Si", 0.3844, 0.5245, 0.8069], ["O", 0.0878, 0.045, 0.5168], ["O", 0.1244, 0.4492, 0.6047], ["Al", 0.8888, 0.2745, 0.3541], ["O", 0.2297, 0.9626, 0.3933], ["Al", 0.9868, 0.6531, 0.6403], ["O", 0.1674, 0.2488, 0.3631], ["O", 0.2173, 0.621, 0.5178], ["O", 0.8419, 0.1265, 0.5218], ["O", 0.3158, 0.5524, 0.3279], ["O", 0.6053, 0.9002, 0.3979], ["O", 0.7298, 0.1641, 0.2413], ["Al", 0.0534, 0.4915, 0.5504], ["O", 0.5907, 0.6776, 0.2828], ["O", 0.0493, 0.6376, 0.5787], ["Al", 0.0251, 0.8618, 0.5166], ["O", 0.0178, 0.3552, 0.8793], ["O", 0.2584, 0.0839, 0.6368], ["O", 0.7645, 0.3211, 0.3279], ["Si", 0.0001, 0.1576, 0.6667], ["Al", 0.6854, 0.4436, 0.6795], ["O", 0.3378, 0.8094, 0.7494], ["O", 0.9631, 0.0279, 0.4101], ["O", 0.4711, 0.5219, 0.8557], ["O", 0.0425, 0.9857, 0.3186], ["O", 0.6327, 0.3693, 0.4366], ["Si", 0.6676, 0.0467, 0.8466], ["O", 0.3557, 0.6108, 0.2178], ["O", 0.9065, 0.7482, 0.2611], ["O", 0.5568, 0.264, 0.2639], ["Si", 0.2724, 0.6207, 0.4576], ["Al", 0.8149, 0.2465, 0.4778], ["O", 0.0004, 0.7764, 0.893], ["O", 0.95, 0.3987, 0.5006], ["Al", 0.6086, 0.0532, 0.389], ["O", 0.9856, 0.9623, 0.8036], ["Si", 0.0227, 0.1027, 0.354], ["O", 0.7241, 0.6799, 0.8071], ["O", 0.4387, 0.7259, 0.4655], ["O", 0.7443, 0.5343, 0.8922], ["O", 0.7035, 0.3055, 0.7119], ["O", 0.4749, 0.1256, 0.7703], ["O", 0.9874, 0.4508, 0.7851], ["Si", 0.9744, 0.8154, 0.3173], ["O", 0.3834, 0.4107, 0.6103], ["Al", 0.3769, 0.9416, 0.797], ["Si", 0.4706, 0.916, 0.6343], ["Si", 0.5804, 0.7661, 0.431], ["Si", 0.0821, 0.4797, 0.8369], ["Si", 0.4901, 0.3338, 0.3019], ["O", 0.6487, 0.1907, 0.5115], ["O", 0.6714, 0.0747, 0.7255], ["Al", 0.1534, 0.0064, 0.7965], ["Al", 0.3985, 0.5507, 0.2724], ["O", 0.5707, 0.0654, 0.3243], ["O", 0.8926, 0.5369, 0.3985], ["Si", 0.4219, 0.2691, 0.7772], ["Al", 0.8096, 0.8712, 0.7977], ["O", 0.8091, 0.5707, 0.7247], ["O", 0.9656, 0.2803, 0.6916], ["O", 0.6237, 0.5297, 0.5589], ["Al", 0.779, 0.1933, 0.6763], ["O", 0.2328, 0.4722, 0.4349], ["O", 0.4707, 0.0515, 0.6616], ["O", 0.8233, 0.0493, 0.6572], ["O", 0.0456, 0.8273, 0.6519], ["Al", 0.2196, 0.7603, 0.555], ["O", 0.0392, 0.169, 0.6033], ["Al", 0.0039, 0.1423, 0.5365], ["Al", 0.0494, 0.5947, 0.3691], ["O", 0.7006, 0.754, 0.6219], ["O", 0.8312, 0.7616, 0.3579], ["Al", 0.63, 0.5246, 0.8447], ["Al", 0.1155, 0.4556, 0.6766], ["O", 0.3012, 0.5692, 0.6957], ["Al", 0.533, 0.2337, 0.4764], ["O", 0.2334, 0.5041, 0.8172], ["Si", 0.6491, 0.1973, 0.2862], ["O", 0.0328, 0.5629, 0.6869], ["O", 0.4095, 0.3965, 0.2718], ["O", 0.191, 0.8617, 0.5084], ["O", 0.7276, 0.1126, 0.9044], ["O", 0.2063, 0.9764, 0.7336], ["O", 0.1236, 0.631, 0.8639], ["Al", 0.1524, 0.8269, 0.4366], ["O", 0.4298, 0.2659, 0.5345], ["Al", 0.7099, 0.1301, 0.5658], ["O", 0.7811, 0.197, 0.412], ["O", 0.0639, 0.7431, 0.3362], ["Al", 0.3745, 0.423, 0.6938], ["O", 0.4086, 0.256, 0.7094], ["O", 0.7323, 0.9542, 0.8266], ["O", 0.5541, 0.6365, 0.3942], ["Si", 0.4988, 0.3848, 0.5807], ["Al", 0.9576, 0.5685, 0.7508], ["Al", 0.6505, 0.6404, 0.3418], ["O", 0.7529, 0.8203, 0.7276], ["O", 0.7194, 0.1983, 0.8148], ["O", 0.476, 0.67, 0.7698], ["O", 0.5708, 0.5201, 0.6941], ["Al", 0.2065, 0.4227, 0.3686], ["O", 0.9115, 0.1426, 0.3282], ["O", 0.3655, 0.4016, 0.764], ["Si", 0.4154, 0.1617, 0.6609], ["O", 0.0382, 0.0481, 0.6928], ["O", 0.1895, 0.3193, 0.6718], ["O", 0.5766, 0.3843, 0.7981], ["O", 0.0477, 0.4341, 0.3567], ["Si", 0.0836, 0.7489, 0.8469], ["O", 0.5151, 0.8243, 0.6772], ["O", 0.4078, 0.214, 0.3466], ["O", 0.3451, 0.1933, 0.4482], ["Al", 0.8667, 0.8498, 0.4222], ["O", 0.4891, 0.0927, 0.4236], ["O", 0.1832, 0.2994, 0.5284], ["H", 0.6196, 0.7726, 0.2722], ["H", 0.7676, 0.2227, 0.2107], ["H", 0.8995, 0.8035, 0.2333], ["H", 0.2797, 0.6298, 0.2211], ["H", 0.9181, 0.2886, 0.8821], ["H", 0.7196, 0.4653, 0.9194], ["H", 0.7351, 0.0499, 0.929], ["H", 0.9071, 0.6944, 0.8996]]}, "definitions": "The barrier for holes is the channel's valence edge less the insulator's, and that for electrons is the insulator's conduction edge less the channel's. By our own rule, the glass's valence edge passes over one filled level for every 20 anions, which in oxides usually puts it 0.2 to 0.7 eV under the highest, and with nitrogen can put it further. Its conduction edge passes over up to as many empty levels that are spread over fewer than ten atoms.", "run_times": ["r²SCAN and HSE06 on the channel in our DFT code, 2 runs (3 to 12 atoms): 22 to 28 s each on 16 vCPUs (AMD EPYC, Intel Xeon).", "melt, quench and vibrations of the glass with PET-MAD, 6 runs (116 atoms): 2,317 to 2,415 s each on 4 vCPUs (AMD EPYC).", "r²SCAN relaxation of the glass in our DFT code, 6 runs (116 atoms): 118 to 211 s each on 16 vCPUs (AMD EPYC, Intel Xeon).", "levels of the glass in our DFT code, once with HSE06 and twice with dielectric-dependent PBE0, 6 runs (116 atoms): 167 to 314 s each on 16 vCPUs (AMD EPYC, Intel Xeon).", "melt and quench of the film with PET-MAD, 16 runs (147 atoms): 955 to 2,383 s each on 4 vCPUs (AMD EPYC, Intel Xeon).", "relaxation of the sheet on the film with PET-MAD and D3, 16 runs (183 atoms): 334 to 704 s each on 4 vCPUs (AMD EPYC, Intel Xeon).", "r²SCAN+rVV10 relaxation of the stack in our DFT code, 16 runs (183 atoms): 50 to 267 s each on 16 vCPUs (AMD EPYC, Intel Xeon)."]}